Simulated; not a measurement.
{"film": "Mo", "face": "Mo(110)", "precursor": "MoCp(CO)2(NO)", "co_reactants": ["CH3CH2OH"], "abbreviations": {"CpH": "cyclopentadiene, C5H6", "Cp": "cyclopentadienyl, C5H5"}, "about": "A calculated cycle of thermal atomic layer deposition (ALD), in growth on one face of the film itself, so it says nothing of nucleation on another material. Its values are calculated, and use a measurement only where they say so. The precursor and the process may never have been tried, and volatility wasn't calculated. * marks an adsorbed species, (g) a gas and (s) a solid. Formulas show which atoms are joined, and no multiple bonds.", "caveat": "In rev-vdW-DF2's tests of this slab with Cl, CO and an adatom, a finer k-mesh than the energies' moved an energy of adsorption by up to 0.03 eV (1.5%), a wider cell (where the site was the same) by 0.02 eV (0.8%), and more held layers by 0.02 eV (0.9%), where the percentages are of those energies' mean size. ", "series": ["Thermal ALD on Mo(110) with CH3CH2OH, in which the metal's precursor changes", "Thermal ALD on Mo(110) from MoCp(CO)2(NO), in which the co-reactant changes", "Thermal ALD from MoCp(CO)2(NO) and CH3CH2OH, in which the film or its face changes"], "conditions": "MoCp(CO)2(NO) at 10 Pa for 2 s, then CH3CH2OH at 100 Pa for 10 s, each followed by 5 s in vacuum.", "method": {"slab": "The slab was cut from the crystal at rev-vdW-DF2's lattice (a = 3.149 Å), and is 6.7 Å thick, with its lowest 50% of atoms held.", "dft": "Plane-wave PAW DFT in our DFT code. Each adsorbed fragment and each step was calculated alone on a slab about 11 to 14 Å wide. Learned potentials proposed poses and paths, and rev-vdW-DF2 gave the structures and the adsorbates' harmonic vibrations. r²SCAN+rVV10, optB88-vdW and RPBE are single points on those. optB88-vdW is close kin to rev-vdW-DF2, so their agreement shows little. RPBE has no dispersion, and can leave a molecule unbound on those structures, which acts as a false barrier to its landing, so its kinetics means little for bulky precursors.", "network": "The steps were listed by rule: the loss of each ligand, the scissions of small fragments, chosen transfers of H and of ligands, and the ways to volatile products. A step outside that list may be faster. A metal complex or silane that any of our cycles doses is taken only in the pose in which it lands, even where a step makes it on the face. Some have a form that is lower by 0.2 to about 2 eV, so such a step can be far too slow. A larger ligand breaks down only by the one or two routes that a rough search with the learned potential PET-MAD found easiest, and takes H in one order. That choice matters: for one Ru precursor, adding other cycles' carbon fragments cut the growth 7 to 600 times, and the precursor's own deposition thousands of times.", "rates": "Harmonic transition-state theory, on the adsorbates' own modes less a saddle's lowest, with those under 50 cm⁻¹ raised to that, and ideal gases with their full entropy. There's no tunnelling, and equivalent paths count once. Diffusion and a molecule's landing in its adsorbed state are assumed to have no barrier. An atom joins or leaves a solid, with no barrier, as a bare adatom. On a flat face a lone one usually lies well above the solid, so the last ligand may leave more easily at a real step or island. A metal atom can also do so with one of the face's O, as at a kink, and in a further run with one halogen. Either can give etching, which may or may not be real. Where DFT's layers of a compound film's own elements, or of Al or Zn, gather into islands, atoms also pass straight between those and the solids, which can speed etching as well as growth, though a step's values are a lone adatom's. Other atoms first have to leave theirs.", "simulation": "Our own mean-field rate equations, with 15 sites a nm² and nothing fitted to measurements, ran from the clean face for up to 100 cycles. Residues can go on building up for thousands, so even a growth that isn't marked as still changing may later fall, or stop. By-products never return, one with a metal, Si or B but no C or H leaves no faster than its vapour pressure in that functional allows (where it isn't also a reactant, and the calculated solids and 100 Pa of O2 can make it up; RPBE's is often many powers of ten above the others', and can give false etching), and the face keeps its structure. In a cycle, residues stay on top and block the face, and a solid that their chemical potentials favour is only noted. The precursor was also run by itself, on the steps that all its cycles on this face share, and once more with its metal's carbides, nitrides, oxides and phosphides free to grow and one atomic layer of the film within reach. Any carbon of its own can also become graphite, with no barrier, in a third such run, and in no other. In those three its own O, and its N except on a nitride, are crowded as its other fragments are. No other solid has a surface of its own, so the model can miss the growth of an oxide that ends a real window. The cycles ended sooner only where they repeated exactly, or were very slow to integrate. Any others are marked as still changing if their deposit varied by over 5% plus 0.005 atoms a nm² in the last 30, unless they swing. A swing's mean can depend on the time steps. Bare foreign adatoms that are under 1e-20 a site name no solid, unless the face also holds islands of them, or bare carbon chains.", "crowding": "A fragment's binding weakens as in DFT's layers of it, or of one with the same two or more atoms other than H, and steeply beyond the densest, which a small cell can make too sharp for a large ligand. Any other, and NH3, is raised by the layer's spreading pressure times its van der Waals footprint, and if it's volatile by at most its binding. Any attraction in DFT's layers is left out, unless single atoms gather into islands. A gas with a calculated vapour pressure counts as volatile above 1e-4 Pa, a sharp switch that can itself start or stop the growth. Only this cycle's own layers lend their curves, so another cycle on this face may crowd the same fragment differently. A molecule that may lie on top of the layer takes almost no room, so one that evaporates slowly can pile up past a layer. A metal complex's saddle is raised as its reactants are, and any other by the mean of its two sides. There are no hydrogen bonds between unlike species, so NH3 and H2O are hindered too much. In 5678 of our rev-vdW-DF2 calculations of a fragment or a saddle in a layer of another, made after this rule was chosen, the mean rise was 0.52 eV, and 0.80 eV by this rule, whose mean error was 0.50 eV (77% of the rises' mean size). 40% of those layers were of O, CO, Cl or F, and 75% on pure metals. A full layer can jam, since a step's products need their whole size in it, which can give a false lack of growth. Growth can be very sensitive to those sizes: making one residue 7% smaller cut one cycle's a hundredfold, and giving fragments that differ only in H their own sizes, in place of one, moved some onsets by over 200 K, in several functionals alike. The model also assumes that H crowds only H, that bare metal atoms crowd only each other, that a co-reactant's own O, N, halogen, Si, B, Al or Zn species crowd only each other (but for O beside a halide or oxide precursor), and that all the rest crowd each other. In DFT's layers those groups do crowd each other. The assumption stands in for a real layer's defects and for reactions on top of it, so the groups' amounts can add up to more than a real face holds. One further run has a single group. Where a layer was calculated in two cells, and its lone fragment binds more strongly in the wider one than in the narrower, that gain is left out, as is any smaller repulsion."}, "checks_against_measurements": ["This model missed our pass mark against published processes (70% of each outcome right, and temperatures within 50 K, better than guessing their median and 75% in order). So did an earlier version, whose cases guided its changes. It ran at its own doses, on flat faces, and is fitted to no case, but wasn't built blind to any. Growth counted, self-limited or not, at any temperature that the paper tried, unless one foreign solid stayed favoured. The figures are rev-vdW-DF2's. Its new cases are too few for a pass. Of 6 processes that grew the metal, it grew it in 3, but all of those are just old cases with one more dose. In 6 that grew an oxide or a nitride, it grew no metal, but nothing else either. For 7 precursors, its temperatures of decomposition were a mean 219 K from the published ones (42% of the absolute temperature; +162 K with its sign), or 120 K (23%; +40 K) if their carbon can become graphite, against 85 K for guessing their median. Many of the published ones are only upper bounds, and one is disputed. On the old cases, which are no test of the changes, it grew the metal in 19 of the 24 that did (RPBE in 4, and rev-vdW-DF2 in 2 if every adsorbate crowds every other), and wrongly in 3 of the 11 that didn't. It was off by 78 K (16%; +58 K) in 18 lowest reported temperatures of growth, against 47 K for guessing, and by 267 K (50%; +255 K) in 8 of decomposition, or 126 K (24%; +37 K) with graphite, against 86 K. Temperatures outside 50 to 650 °C count as those ends, and without graphite 9 of the 15 precursors didn't decompose below 650 °C. Most of the processes that grew the metal burn the ligands of Ru, Rh or Ir, and none confirms the model's growth from a chloride, or of a silicide or an aluminide.", "Against the tabulated enthalpies of 26 whole reactions of 12 precursors (halides, carbonyls and RuO₄), for each molecule of precursor, the mean absolute error was 1.57 eV (47% of the mean size) in rev-vdW-DF2, 1.59 (47%) in r²SCAN+rVV10, 1.94 (57%) in optB88-vdW and 1.76 (52%) in RPBE. Every one was too far uphill in every method, so the methods' spread doesn't show this error. VASP repeated three of them in all but RPBE, and was a further 0.05 to 0.36 eV uphill (2% to 13% of the error). In rev-vdW-DF2, 93 differences between them of over 0.3 eV (5.1 on average) were 15% off, and 95% had the right sign. So rev-vdW-DF2 missed our pass mark (0.5 eV and 15%). For 3 that burn two precursors' ligands, the mean absolute error was 5.53 eV (8.9% of the mean size) in rev-vdW-DF2, 4.46 (7.1%) in r²SCAN+rVV10, 5.67 (9.1%) in optB88-vdW and 4.88 (7.8%) in RPBE. So rev-vdW-DF2 missed our pass mark (the same).", "Against 15 barriers of small molecules on Ru, Rh, Ir and NiAl, derived from measurements (three are those of functionals that match molecular beams, one of them RPBE), the mean absolute error was 0.41 eV (46% of the mean size) in rev-vdW-DF2, 0.50 (55%) in r²SCAN+rVV10, 0.35 (39%) in optB88-vdW and 0.16 (18%) in RPBE. On average rev-vdW-DF2 put the 7 from the gas 0.56 eV (77%) too low, the 5 splittings on the surface 0.29 eV (31%) too low and the 3 recombinations 0.28 eV (22%) too high. In rev-vdW-DF2, 29 differences between them of over 0.2 eV (0.87 on average) were 58% off, and 86% had the right sign. So rev-vdW-DF2 missed our pass mark (0.2 eV and 25%, with differences under 50% off and 85% right in sign). RPBE met it. Trends between faces are barely tested. No measured case had a halogen, a precursor or a large ligand, or was on Mo or a silicide.", "Against 9 binding energies of H, O and small molecules on Ru, Rh and Ir, derived from measurements, the mean absolute error was 0.33 eV (29% of the mean size) in rev-vdW-DF2, 0.49 (43%) in r²SCAN+rVV10, 0.33 (29%) in optB88-vdW and 0.29 (25%) in RPBE. In rev-vdW-DF2, all of them were too strong. RPBE's error is mostly that of NH₃ and two alkanes, which it binds too weakly or not at all. In rev-vdW-DF2, 7 differences between them of over 0.2 eV (0.61 on average) were 25% off, and 100% had the right sign. So rev-vdW-DF2 missed our pass mark (0.2 eV and 25%, with differences under 50% off and 85% right in sign). Trends between faces are barely tested. No measured case had a halogen, a precursor or a large ligand, or was on Mo or a compound."], "this_network": {"fragments": 95, "steps": {"with a saddle": 133, "with no saddle on their lowest proposed path": 4, "with an estimated top": 7}, "layers": 18}, "how_steps_are_given": "Each functional's list is the reaction energy and the barrier (electronic, in eV), and log10 of the rate constant per second at 200, 300 and 400 °C. All are for the bare face, and count from reactants that lie apart, so crowding changes them. A rate is the constant times each reactant's coverage, and a landing's is for one site at its dose's pressure. The bonds and the prefactor are rev-vdW-DF2's, and the prefactor goes with the electronic barrier at 300 °C. The lists of fastest steps rank only scissions, chosen transfers and desorption, and not additions or most other reverse steps, which may be faster.", "cycle": {"simulation": "rev-vdW-DF2's at 400 °C", "outcome": "no growth of Mo, with solid C favoured", "route": "A closed route for one unit of film, which doesn't run at any useful rate. It's pieced together from the commonest steps in any of that simulation's cycles, with a preference for taking up a co-reactant and for ordinary by-products.", "net": {"reaction": "MoCp(CO)2(NO)(g) + 11/16 CH3CH2OH(g) → Mo(s) + 7/8 CpH(g) + 1/8 CH2CHCCH(g) + 11/16 CH3CHO(g) + 3/2 CO2(g) + 5/8 HCN(g) + 3/16 N2(g)", "electronic energy, and free energy at 200, 300 and 400 °C with each gas at 1 bar, in eV": {"rev-vdW-DF2": [0.24, -1.46, -1.78, -2.1], "r²SCAN+rVV10": [0.24, -1.46, -1.78, -2.1], "optB88-vdW": [0.27, -1.43, -1.75, -2.07], "RPBE": [-0.05, -1.75, -2.07, -2.39]}, "agreement": "The functionals agree on the sign at 300 °C, where they differ by up to 0.32 eV, or 17% of its mean size.", "by_other_methods": {"about": "Enthalpy at 298 K, partly from measurement. The gases and the solid's free atoms are in each method, in Gaussians, with rev-vdW-DF2's vibrations. The atoms condense by their elements' measured enthalpies of sublimation (CRC Handbook, 2000), and a compound forms from its elements in rev-vdW-DF2. It has no spin–orbit coupling, whose lowering of a heavy atom would put deposition further downhill. No rate or simulation uses it. Against the tabulated enthalpies of 12 reductions of gaseous halides and oxides by H₂, the mean absolute error was 0.46 eV (20% of the mean size) in ωB97M-V, 0.55 (23%) in ωB97M(2) and 0.35 (15%) in CCSD(T). So ωB97M-V missed our pass mark (0.5 eV and 15%). On the 26 reactions by which the slabs' methods were checked, the mean absolute error was 0.72 eV (21% of the mean size) in ωB97M-V, 0.85 (25%) in ωB97M(2) and 0.32 (9.4%) in CCSD(T). On the 3 that burn ligands, the mean absolute error was 1.68 eV (2.7% of the mean size) in ωB97M-V, 1.68 (2.7%) in ωB97M(2) and 0.32 (2.1%) in CCSD(T) (on the 1 that gave a value). No scored case had Rh or Ir.", "enthalpy_at_25_°C_eV": {"CCSD(T)": -0.91, "ωB97M-V": -1.63, "ωB97M(2)": -0.54}}}, "doses": [{"dose": "MoCp(CO)2(NO)", "sum": "MoCp(CO)2(NO)(g) → 1/4 Mo(s) + 3/4 MoCpN(CO)2* + 1/8 CpH(g) + 1/8 CH2CHCCH(g) + 1/8 N2(g) + 5/16 C2* + 3/2 O*", "steps": [{"step": "MoCp(CO)2(NO)(g) → MoCp(CO)2(NO)*", "rev-vdW-DF2": [-6.14, 0.0, 3.7, 3.7, 3.6], "r²SCAN+rVV10": [-6.77, 0.0, 3.7, 3.7, 3.6], "optB88-vdW": [-5.96, 0.0, 3.7, 3.7, 3.6], "RPBE": [-3.51, 0.0, 3.7, 3.7, 3.6]}, {"step": "MoCp(CO)2(NO)* → MoCpN(CO)2* + O*, with no saddle by assumption", "note": "Many starts of MoCp(CO)2(NO)* fell apart as they relaxed on the learned potential PET-MAD, so the simulation lets it split and rejoin with no saddle, beside any path that has one. DFT didn't test that.", "reaction_energy_eV": {"rev-vdW-DF2": -3.84, "r²SCAN+rVV10": -4.08, "optB88-vdW": -3.86, "RPBE": -3.71}}, {"step": "MoCpN(CO)2* → MoCpN(CO)* + CO*", "times": "1/4", "rev-vdW-DF2": [0.58, 1.05, 2.3, 4.2, 5.6], "r²SCAN+rVV10": [0.51, 1.08, 2.0, 4.0, 5.4], "optB88-vdW": [0.52, 1.01, 2.7, 4.6, 5.9], "RPBE": [0.33, 0.98, 3.0, 4.9, 6.1], "bonds_at_the_saddle": "Mo–C 2.70 Å", "log10_prefactor": 13.5}, {"step": "MoCpN(CO)* → MoCpN* + CO*", "times": "1/4", "rev-vdW-DF2": [0.7, 0.82, 4.5, 6.0, 7.1], "r²SCAN+rVV10": [0.72, 0.92, 3.4, 5.2, 6.4], "optB88-vdW": [0.74, 0.75, 5.2, 6.7, 7.7], "RPBE": [0.97, 0.97, 4.1, 5.8, 7.0], "bonds_at_the_saddle": "Mo–C 2.83 Å", "log10_prefactor": 13.2}, {"step": "MoCpN* → MoN* + (Cp)*", "times": "1/4", "rev-vdW-DF2": [0.29, 0.82, 3.9, 5.4, 6.5], "r²SCAN+rVV10": [0.32, 0.87, 3.4, 5.0, 6.2], "optB88-vdW": [0.32, 0.86, 3.5, 5.1, 6.3], "RPBE": [0.32, 0.91, 2.9, 4.6, 5.9], "bonds_at_the_saddle": "Mo–C 3.71 Å", "log10_prefactor": 12.6}, {"step": "(Cp)* → CHCHCHCHCH*", "times": "1/8", "rev-vdW-DF2": [-0.53, 0.63, 6.7, 7.8, 8.6], "r²SCAN+rVV10": [-0.61, 0.65, 6.6, 7.7, 8.5], "optB88-vdW": [-0.52, 0.66, 6.4, 7.6, 8.4], "RPBE": [-0.46, 0.69, 6.2, 7.4, 8.2], "bonds_at_the_saddle": "C–C 2.00 Å", "log10_prefactor": 13.4}, {"step": "CHCHCHCHCH* → CHCHCCHCH* + H*", "times": "1/8", "rev-vdW-DF2": [-0.44, 0.43, 10.5, 11.0, 11.4], "r²SCAN+rVV10": [-0.53, 0.4, 10.7, 11.2, 11.6], "optB88-vdW": [-0.42, 0.48, 9.9, 10.5, 11.0], "RPBE": [-0.38, 0.49, 9.8, 10.5, 10.9], "bonds_at_the_saddle": "C–H 1.54 Å", "log10_prefactor": 14.8}, {"step": "CHCHCCHCH* → CHCHCCH* + CH*", "times": "1/8", "rev-vdW-DF2": [-0.7, 0.56, 7.8, 8.7, 9.4], "r²SCAN+rVV10": [-0.83, 0.51, 8.3, 9.2, 9.8], "optB88-vdW": [-0.64, 0.67, 6.5, 7.7, 8.6], "RPBE": [-0.72, 0.61, 7.2, 8.2, 9.0], "bonds_at_the_saddle": "C–C 1.90 Å", "log10_prefactor": 13.6}, {"step": "MoN* → Mo* + N*", "times": "1/4", "rev-vdW-DF2": [0.04, 0.52, 7.6, 8.5, 9.2], "r²SCAN+rVV10": [0.01, 0.5, 7.8, 8.7, 9.4], "optB88-vdW": [0.0, 0.49, 7.9, 8.8, 9.4], "RPBE": [-0.03, 0.49, 7.9, 8.8, 9.4], "bonds_at_the_saddle": "Mo–N 2.98 Å", "log10_prefactor": 13.1}, {"step": "CO* → C* + O*", "times": "1/2", "rev-vdW-DF2": [-1.73, 0.83, 3.9, 5.4, 6.4], "r²SCAN+rVV10": [-1.88, 0.9, 3.1, 4.7, 5.8], "optB88-vdW": [-1.71, 0.82, 4.0, 5.4, 6.4], "RPBE": [-1.4, 1.03, 1.8, 3.6, 4.9], "bonds_at_the_saddle": "C–O 1.88 Å", "log10_prefactor": 12.7}, {"step": "CH* → C* + H*", "times": "1/8", "rev-vdW-DF2": [-0.01, 1.11, 2.3, 4.2, 5.5], "r²SCAN+rVV10": [-0.03, 1.18, 1.5, 3.5, 4.9], "optB88-vdW": [0.04, 1.17, 1.6, 3.6, 5.0], "RPBE": [0.16, 1.24, 0.9, 3.0, 4.5], "bonds_at_the_saddle": "C–H 1.53 Å", "log10_prefactor": 13.9}, {"step": "(Cp)* + H* → CpH*", "times": "1/8", "rev-vdW-DF2": [0.68, 0.93, 3.5, 5.2, 6.4], "r²SCAN+rVV10": [0.73, 0.98, 2.9, 4.7, 6.0], "optB88-vdW": [0.66, 0.98, 3.0, 4.7, 6.0], "RPBE": [0.63, 0.95, 3.3, 5.0, 6.2], "bonds_at_the_saddle": "C–H 1.48 Å", "log10_prefactor": 13.3}, {"step": "CpH* → CpH(g)", "times": "1/8", "rev-vdW-DF2": [2.52, 2.52, -8.9, -4.2, -0.9], "r²SCAN+rVV10": [2.81, 2.81, -12.0, -6.7, -3.1], "optB88-vdW": [2.36, 2.36, -7.2, -2.8, 0.3], "RPBE": [1.12, 1.12, 6.1, 8.1, 9.6], "log10_prefactor": 18.0}, {"step": "CHCHCCH* + H* → CH2CHCCH*", "times": "1/8", "rev-vdW-DF2": [0.33, 0.84, 4.4, 6.0, 7.1], "r²SCAN+rVV10": [0.38, 0.91, 3.6, 5.3, 6.5], "optB88-vdW": [0.33, 0.87, 4.1, 5.7, 6.8], "RPBE": [0.28, 0.83, 4.5, 6.0, 7.1], "bonds_at_the_saddle": "C–H 1.61 Å", "log10_prefactor": 13.3}, {"step": "CH2CHCCH* → CH2CHCCH(g)", "times": "1/8", "rev-vdW-DF2": [4.9, 4.9, -33.1, -23.9, -17.5], "r²SCAN+rVV10": [5.35, 5.35, -37.8, -27.9, -20.9], "optB88-vdW": [4.64, 4.64, -30.2, -21.5, -15.5], "RPBE": [3.61, 3.61, -19.2, -12.5, -7.8], "log10_prefactor": 19.2}, {"step": "2 C* → C2*", "times": "5/16", "rev-vdW-DF2": [-0.13, 1.65, -4.3, -1.3, 0.9], "r²SCAN+rVV10": [-0.1, 1.72, -5.0, -1.9, 0.4], "optB88-vdW": [-0.21, 1.57, -3.5, -0.6, 1.4], "RPBE": [-0.35, 1.39, -1.5, 1.1, 2.8], "bonds_at_the_saddle": "C–C 2.06 Å", "log10_prefactor": 13.2}, {"step": "2 N* → N2*", "times": "1/8", "rev-vdW-DF2": [1.97, 2.59, -13.7, -8.9, -5.6], "r²SCAN+rVV10": [2.1, 2.78, -15.8, -10.7, -7.0], "optB88-vdW": [2.07, 2.63, -14.1, -9.3, -5.8], "RPBE": [2.01, 2.6, -13.8, -9.0, -5.6], "bonds_at_the_saddle": "N–N 1.82 Å", "log10_prefactor": 13.8}, {"step": "N2* → N2(g)", "times": "1/8", "rev-vdW-DF2": [1.61, 1.61, -0.6, 2.4, 4.4], "r²SCAN+rVV10": [1.8, 1.8, -2.6, 0.7, 3.0], "optB88-vdW": [1.5, 1.5, 0.6, 3.3, 5.2], "RPBE": [0.78, 0.78, 8.3, 9.7, 10.6], "log10_prefactor": 16.5}, {"step": "Mo* → Mo(s)", "times": "1/4", "reaction_energy_eV": {"rev-vdW-DF2": -1.12, "r²SCAN+rVV10": -1.18, "optB88-vdW": -1.03, "RPBE": -0.99}}]}, {"dose": "CH3CH2OH", "sum": "3/4 MoCpN(CO)2* + 11/16 CH3CH2OH(g) + 5/16 C2* + 3/2 O* → 3/4 Mo(s) + 3/4 CpH(g) + 11/16 CH3CHO(g) + 3/2 CO2(g) + 5/8 HCN(g) + 1/16 N2(g)", "steps": [{"step": "MoCpN(CO)2* → MoCpN(CO)* + CO*", "times": "3/4", "values": "as above"}, {"step": "MoCpN(CO)* → MoCpN* + CO*", "times": "3/4", "values": "as above"}, {"step": "MoCpN* → Mo(Cp)* + N*", "times": "3/4", "rev-vdW-DF2": [0.36, 0.99, 2.7, 4.6, 5.8], "r²SCAN+rVV10": [0.37, 1.02, 2.4, 4.3, 5.6], "optB88-vdW": [0.39, 0.96, 3.0, 4.8, 6.1], "RPBE": [0.41, 0.93, 3.3, 5.1, 6.3], "bonds_at_the_saddle": "Mo–N 3.02 Å", "log10_prefactor": 13.3}, {"step": "Mo(Cp)* → Mo* + (Cp)*", "times": "3/4", "rev-vdW-DF2": [-0.03, 0.15, 11.0, 11.3, 11.5], "r²SCAN+rVV10": [-0.05, 0.18, 10.7, 11.1, 11.3], "optB88-vdW": [-0.07, 0.11, 11.4, 11.7, 11.9], "RPBE": [-0.12, 0.11, 11.4, 11.6, 11.8], "bonds_at_the_saddle": "Mo–C 3.27 Å", "log10_prefactor": 12.6}, {"step": "CH3CH2OH(g) → CH3CH2OH*", "times": "11/16", "rev-vdW-DF2": [-0.92, 0.0, 5.1, 5.0, 5.0], "r²SCAN+rVV10": [-1.08, 0.0, 5.1, 5.0, 5.0], "optB88-vdW": [-0.96, 0.0, 5.1, 5.0, 5.0], "RPBE": [-0.14, 0.0, 2.3, 2.2, 2.2]}, {"step": "CH3CH2OH* → CH3CH2O* + H*", "times": "11/16", "rev-vdW-DF2": [-1.61, 0.24, 12.0, 12.2, 12.3], "r²SCAN+rVV10": [-1.72, 0.26, 11.8, 12.0, 12.2], "optB88-vdW": [-1.63, 0.26, 11.7, 12.0, 12.1], "RPBE": [-1.41, 0.29, 11.5, 11.7, 11.9], "bonds_at_the_saddle": "O–H 1.19 Å", "log10_prefactor": 14.3}, {"step": "CH3CH2O* → CH3CHO* + H*", "times": "11/16", "rev-vdW-DF2": [-0.13, 0.8, 5.9, 7.1, 8.0], "r²SCAN+rVV10": [-0.21, 0.82, 5.8, 7.0, 7.9], "optB88-vdW": [-0.01, 0.89, 4.9, 6.3, 7.3], "RPBE": [0.03, 0.93, 4.6, 6.0, 7.0], "bonds_at_the_saddle": "C–H 1.56 Å", "log10_prefactor": 14.2}, {"step": "(Cp)* + H* → CpH*", "times": "3/4", "values": "as above"}, {"step": "CpH* → CpH(g)", "times": "3/4", "values": "as above"}, {"step": "CH3CHO* → CH3CHO(g)", "times": "11/16", "rev-vdW-DF2": [2.13, 2.13, -4.5, -0.7, 2.0], "r²SCAN+rVV10": [2.4, 2.4, -7.4, -3.1, 0.0], "optB88-vdW": [2.1, 2.1, -4.2, -0.4, 2.3], "RPBE": [1.13, 1.13, 6.1, 8.1, 9.5], "log10_prefactor": 18.1}, {"step": "C2* → 2 C*", "times": "5/16", "rev-vdW-DF2": [0.13, 1.78, -5.2, -2.0, 0.3], "r²SCAN+rVV10": [0.1, 1.82, -5.6, -2.3, 0.1], "optB88-vdW": [0.21, 1.78, -5.1, -1.9, 0.4], "RPBE": [0.35, 1.74, -4.7, -1.5, 0.7], "bonds_at_the_saddle": "C–C 2.06 Å", "log10_prefactor": 13.7}, {"step": "CO* + O* → CO2*", "times": "3/2", "rev-vdW-DF2": [1.47, 1.74, -5.9, -2.7, -0.4], "r²SCAN+rVV10": [1.56, 1.86, -7.2, -3.8, -1.3], "optB88-vdW": [1.51, 1.76, -6.1, -2.8, -0.5], "RPBE": [1.58, 1.77, -6.2, -2.9, -0.6], "bonds_at_the_saddle": "C–O 1.66 Å", "log10_prefactor": 12.6}, {"step": "CO2* → CO2(g)", "times": "3/2", "rev-vdW-DF2": [1.55, 1.55, 0.1, 3.0, 5.0], "r²SCAN+rVV10": [1.77, 1.77, -2.2, 1.0, 3.3], "optB88-vdW": [1.54, 1.54, 0.2, 3.1, 5.1], "RPBE": [0.58, 0.58, 10.5, 11.6, 12.3], "log10_prefactor": 16.7}, {"step": "C* + N* → CN*", "times": "5/8", "rev-vdW-DF2": [0.51, 1.96, -7.7, -4.1, -1.5], "r²SCAN+rVV10": [0.58, 2.09, -9.1, -5.2, -2.5], "optB88-vdW": [0.52, 1.95, -7.5, -4.0, -1.4], "RPBE": [0.43, 1.84, -6.4, -3.0, -0.6], "bonds_at_the_saddle": "C–N 1.88 Å", "log10_prefactor": 13.2}, {"step": "CN* + H* → HCN*", "times": "5/8", "rev-vdW-DF2": [0.12, 1.24, 0.5, 2.8, 4.4], "r²SCAN+rVV10": [0.18, 1.32, -0.4, 2.1, 3.8], "optB88-vdW": [0.11, 1.25, 0.4, 2.7, 4.3], "RPBE": [0.08, 1.24, 0.5, 2.8, 4.4], "bonds_at_the_saddle": "C–H 1.65 Å", "log10_prefactor": 13.7}, {"step": "HCN* → HCN(g)", "times": "5/8", "rev-vdW-DF2": [3.36, 3.36, -18.3, -12.1, -7.8], "r²SCAN+rVV10": [3.65, 3.65, -21.4, -14.7, -10.0], "optB88-vdW": [3.23, 3.23, -16.9, -11.0, -6.8], "RPBE": [2.58, 2.58, -9.9, -5.2, -1.9], "log10_prefactor": 17.4}, {"step": "2 N* → N2*", "times": "1/16", "values": "as above"}, {"step": "N2* → N2(g)", "times": "1/16", "values": "as above"}, {"step": "Mo* → Mo(s)", "times": "3/4", "values": "as above"}]}]}, "competing_reactions": {"fastest_steps_of_each_reactant_and_ligand": {"MoCp(CO)2(NO)*": [{"step": "MoCp(CO)2(NO)* → MoCpN(CO)2* + O*, with no saddle by assumption", "values": "as above"}, {"step": "MoCp(CO)2(NO)* → MoCp(CO)(NO)* + CO*", "rev-vdW-DF2": [-0.04, 0.55, 7.5, 8.5, 9.2], "r²SCAN+rVV10": [-0.13, 0.54, 7.6, 8.6, 9.3], "optB88-vdW": [-0.08, 0.53, 7.6, 8.6, 9.3], "RPBE": [-0.17, 0.59, 7.0, 8.1, 8.9], "bonds_at_the_saddle": "Mo–C 2.58 Å", "log10_prefactor": 13.3}, {"step": "MoCp(CO)2(NO)* → MoCp(CO)2* + NO*", "rev-vdW-DF2": [-0.37, 0.52, 7.4, 8.3, 9.0], "r²SCAN+rVV10": [-0.49, 0.51, 7.4, 8.4, 9.0], "optB88-vdW": [-0.37, 0.53, 7.2, 8.2, 8.9], "RPBE": [-0.38, 0.55, 7.0, 8.0, 8.7], "bonds_at_the_saddle": "Mo–O 2.92 Å", "log10_prefactor": 12.8}, {"step": "MoCp(CO)2(NO)* → MoCp(CO)2(NO)(g)", "rev-vdW-DF2": [6.14, 6.14, -44.8, -33.3, -25.3], "r²SCAN+rVV10": [6.77, 6.77, -51.5, -38.9, -30.0], "optB88-vdW": [5.96, 5.96, -42.8, -31.7, -23.9], "RPBE": [3.51, 3.51, -16.7, -10.2, -5.6], "log10_prefactor": 20.7}], "CH3CH2OH*": [{"step": "CH3CH2OH* → CH3CH2O* + H*", "values": "as above"}, {"step": "CH3CH2OH* → CH3CH2OH(g)", "rev-vdW-DF2": [0.92, 0.92, 7.4, 9.0, 10.1], "r²SCAN+rVV10": [1.08, 1.08, 5.8, 7.7, 8.9], "optB88-vdW": [0.96, 0.96, 7.0, 8.7, 9.8], "RPBE": [0.14, 0.14, 13.0, 13.1, 13.1], "log10_prefactor": 17.1}, {"step": "CH3CH2OH* → CH3CHOH* + H*", "rev-vdW-DF2": [-0.47, 0.66, 7.1, 8.1, 8.8], "r²SCAN+rVV10": [-0.54, 0.69, 6.8, 7.8, 8.5], "optB88-vdW": [-0.39, 0.74, 6.3, 7.4, 8.2], "RPBE": [-0.23, 0.78, 5.8, 7.0, 7.8], "bonds_at_the_saddle": "C–H 1.49 Å", "log10_prefactor": 13.9}], "(Cp)*": [{"step": "(Cp)* → CHCHCHCHCH*", "values": "as above"}, {"step": "(Cp)* → cyclo[CCHCHCHCH]* + H*", "rev-vdW-DF2": [-0.31, 0.75, 6.2, 7.3, 8.2], "r²SCAN+rVV10": [-0.41, 0.75, 6.2, 7.4, 8.2], "optB88-vdW": [-0.29, 0.8, 5.7, 6.9, 7.8], "RPBE": [-0.27, 0.78, 5.9, 7.1, 8.0], "bonds_at_the_saddle": "C–H 1.51 Å", "log10_prefactor": 14.0}], "CO*": [{"step": "CO* → C* + O*", "values": "as above"}, {"step": "CO* → CO(g)", "rev-vdW-DF2": [1.97, 1.97, -4.7, -1.1, 1.4], "r²SCAN+rVV10": [2.17, 2.17, -6.7, -2.8, -0.1], "optB88-vdW": [1.91, 1.91, -4.0, -0.5, 1.8], "RPBE": [1.45, 1.45, 0.9, 3.5, 5.3], "log10_prefactor": 16.2}], "NO*": [{"step": "NO* → N* + O*", "note": "Its lowest proposed path had no saddle. Any further barrier is the height of a pose on that path over the lowest one.", "rev-vdW-DF2": [-3.16, 0.0, 13.0, 13.1, 13.1], "r²SCAN+rVV10": [-3.37, 0.0, 13.0, 13.1, 13.1], "optB88-vdW": [-3.22, 0.0, 13.0, 13.1, 13.1], "RPBE": [-3.12, 0.0, 13.0, 13.1, 13.1], "log10_prefactor": 13.1}, {"step": "NO* → NO(g)", "rev-vdW-DF2": [3.82, 3.82, -23.5, -16.5, -11.5], "r²SCAN+rVV10": [3.96, 3.96, -24.9, -17.7, -12.6], "optB88-vdW": [3.8, 3.8, -23.2, -16.2, -11.4], "RPBE": [2.97, 2.97, -14.3, -8.9, -5.1], "log10_prefactor": 17.2}]}, "the_precursor_alone": {"about": "One dose and purge of the precursor on the clean face at 400 °C, in rev-vdW-DF2's simulation.", "gases_given_off_less_taken_up_per_nm2": {"MoCp(CO)2(NO)(g)": -2.1, "CO(g)": 1.9, "H2(g)": 0.34, "N2(g)": 0.014, "HCN(g)": 0.0063}, "left_on_each_nm2": {"O*": 2.4, "MoCpN(CO)*": 1.9, "C2*": 0.4, "C*": 0.21, "N*": 0.11}, "one_of_its_routes": "MoCp(CO)2(NO)(g) → MoCpN(CO)* + CO(g) + O*", "steps": [{"step": "MoCp(CO)2(NO)(g) → MoCp(CO)2(NO)*", "values": "as above"}, {"step": "MoCp(CO)2(NO)* → MoCpN(CO)2* + O*, with no saddle by assumption", "values": "as above"}, {"step": "MoCpN(CO)2* → MoCpN(CO)* + CO*", "values": "as above"}, {"step": "CO* → CO(g)", "values": "as above"}]}, "by_thermodynamics": {"about": "Each reactant's most favourable overall reaction by itself or with the film, whatever its rate, among the calculated solids and this network's gases, by rev-vdW-DF2's free energy at 300 °C.", "MoCp(CO)2(NO)": {"reaction": "33/2 Mo(s) + MoCp(CO)2(NO)(g) → 7 Mo2C(s) + Mo2N(s) + 3/2 MoO2(s) + 5/2 H2(g)", "electronic energy, and free energy at 200, 300 and 400 °C with each gas at 1 bar, in eV": {"rev-vdW-DF2": [-10.91, -11.78, -11.79, -11.84], "r²SCAN+rVV10": [-10.81, -11.68, -11.7, -11.74], "optB88-vdW": [-10.86, -11.73, -11.75, -11.79], "RPBE": [-6.62, -7.49, -7.5, -7.54]}, "agreement": "The functionals agree on the sign at 300 °C, where they differ by up to 4.29 eV, or 40% of its mean size."}, "CH3CH2OH": {"reaction": "9/2 Mo(s) + CH3CH2OH(g) → 2 Mo2C(s) + 1/2 MoO2(s) + 3 H2(g)", "electronic energy, and free energy at 200, 300 and 400 °C with each gas at 1 bar, in eV": {"rev-vdW-DF2": [-1.44, -2.97, -3.15, -3.34], "r²SCAN+rVV10": [-1.17, -2.7, -2.88, -3.07], "optB88-vdW": [-1.52, -3.05, -3.23, -3.42], "RPBE": [-0.39, -1.92, -2.1, -2.29]}, "agreement": "The functionals agree on the sign at 300 °C, where they differ by up to 1.13 eV, or 40% of its mean size."}}, "decomposition_in_the_gas": {"method": "Single points in Gaussian bases in our DFT code, on PBE0-D3(BJ) structures, for the single steps that a search with the learned potential OrbMol-v2 found likeliest. Saddles have transition-state theory's rates, and bonds that break without one a ceiling, from rejoining at every collision. The rates are for 10 Pa of the vapour in 100 Pa of N2, and are forward ones alone, so less is lost where the products rejoin. Surfaces, chains and routes of several steps aren't counted, and can be far faster. Against 5 measured rates of silanes' and aluminium alkyls' eliminations at high pressure, the rates were off by a mean factor of 18.1 in ωB97M-V, 19.8 in PBE0-D3(BJ) and 86.0 in r²SCAN-D4. As free-energy barriers, in ωB97M-V, 8 differences between them of over 0.2 eV (0.68 on average) were 29% off, and 100% had the right sign. So ωB97M-V missed our pass mark (tenfold, with differences under 50% off and 85% right in sign). No transition metal's rate was checked, nor the slowing at low pressure. These rates aren't in the simulation.", "MoCp(CO)2(NO)": {"fastest_at_400_°C": "MoCp(CO)2(NO) → MoCp(CO)(NO) + CO", "log10 of a ceiling on the calculated channels' forward rate per second at 200, 300 and 400 °C": {"ωB97M-V": [-3.8, 0.0, 2.7], "PBE0-D3(BJ)": [-7.1, -2.7, 0.4], "r²SCAN-D4": [-8.1, -3.5, -0.3], "ωB97M(2)": [-5.1, -1.0, 1.8], "CCSD(T)": [-4.5, -0.5, 2.2]}}, "CH3CH2OH": {"fastest_at_400_°C": "CH3CH2OH → C2H4 + H2O", "log10 of the calculated channels' forward rate per second at 200, 300 and 400 °C": {"ωB97M-V": [-16.4, -11.2, -7.5], "PBE0-D3(BJ)": [-16.1, -10.9, -7.2], "r²SCAN-D4": [-14.7, -9.7, -6.2], "ωB97M(2)": [-16.9, -11.6, -7.8], "CCSD(T)": [-17.1, -11.8, -7.9]}}}}, "simulated_growth": {"about": "Simulated every 25 °C. Growth is the metal's atoms a nm² in the last cycle, and counts from 0.15. It's unlimited, as in chemical vapour deposition, if it's over 30 or if a dose of the precursor by itself still deposits over a quarter as much after 200 to 1,900 s of it, on the shared steps, which lack any traps or routes that this cycle's add. That deposit may then still be changing, by tenfold or more. What one reactant deposits otherwise is named at about that share, and etching is a net loss of the metal. Such rates assume an endless supply of gas. Self-limited growth needn't be saturated, since the cycle may clear the residues that stop a reactant by itself. A window is where growth is self-limited, the metal's share of the deposit is within 9 at.% of the film's, the precursor doesn't go on depositing with its residues, and no foreign solid is named. One is named only if it's favoured at the end of every dose (in unlimited growth, of the precursor's), among the elements and the incomplete set of compounds, nearly all binary, that were calculated. The face also has to hold over one atom a nm² of each of its foreign elements, even if only in whole ligands, so a solid may be favoured within a window too. Of several, the one that gains most for each of its atoms is named, though another may be more stable. All four functionals put every checked deposition from a halide, a carbonyl or RuO4 too far uphill, by about half of its enthalpy's mean size, so a lack of growth, or etching, may be false even where they agree.", "doubt": "The precursor's carbon has no sink in the model's main runs, so any that stays shuts the face, and limits the growth by assumption. A lack of deposition by the precursor alone, or a window's upper end, is therefore no sign that it's stable. In the other limit, if its carbon can also become graphite with no barrier, which may be too easy, the precursor alone first goes on depositing at 575 °C in rev-vdW-DF2. Only bare C atoms and chains become graphite, so any other fragments can jam the face, and delay that by over 100 K.", "rev-vdW-DF2": {"outcomes": {"50 to 650 °C": "no growth of Mo, with solid C favoured"}, "°C": [100, 150, 200, 250, 300, 350, 400], "Mo in a cycle": [0, 0, 0, 0, 0, 0, 0], "Mo from the precursor alone, with no sink for its carbon": [0, 0, 0, 0, 0, 0, 0], "Mo from the precursor alone, if its residues can form solids, and its carbon graphite, with no barrier": [0, 0, 0, 0, 0, 0, 0], "C left in broken ligands by its first dose": [0, 0, 0, 0, 0.03, 0.19, 1.0], "at_400_°C_where_the_cycles_give_no_growth": {"left_on_each_nm2": {"O*": 3.2, "MoCpN(CO)*": 2.3, "C2*": 0.86, "C*": 0.31}, "most_limiting_step": "The face is still slowly filling with C, N and O, of which the doses remove less than they bring."}}, "r²SCAN+rVV10": {"outcomes": {"50 to 650 °C": "no growth of Mo, with solid C favoured"}, "°C": [100, 150, 200, 250, 300, 350, 400], "Mo in a cycle": [0, 0, 0, 0, 0, 0, 0], "Mo from the precursor alone, with no sink for its carbon": [0, 0, 0, 0, 0, 0, 0], "Mo from the precursor alone, if its residues can form solids, and its carbon graphite, with no barrier": [0, 0, 0, 0, 0, 0, 0], "C left in broken ligands by its first dose": [0, 0, 0, 0, 0.0051, 0.04, 0.24], "at_400_°C_where_the_cycles_give_no_growth": {"left_on_each_nm2": {"O*": 2.9, "MoCpN(CO)*": 2.4, "C2*": 0.21, "MoCpN(CO)2*": 0.15}}}, "optB88-vdW": {"outcomes": {"50 to 650 °C": "no growth of Mo, with solid C favoured"}, "°C": [100, 150, 200, 250, 300, 350, 400], "Mo in a cycle": [0, 0, 0, 0, 0, 0, 0], "Mo from the precursor alone, with no sink for its carbon": [0, 0, 0, 0, 0, 0, 0], "Mo from the precursor alone, if its residues can form solids, and its carbon graphite, with no barrier": [0, 0, 0, 0, 0, 0, 0], "C left in broken ligands by its first dose": [0, 0, 0, 0, 0.039, 0.21, 0.89], "at_400_°C_where_the_cycles_give_no_growth": {"left_on_each_nm2": {"O*": 3.3, "MoCpN(CO)*": 2.3, "C2*": 0.73, "C*": 0.39}, "most_limiting_step": "The face is still slowly filling with C, N and O, of which the doses remove less than they bring."}}, "RPBE": {"outcomes": {"50 to 650 °C": "no growth of Mo, with solid C favoured"}, "°C": [100, 150, 200, 250, 300, 350, 400], "Mo in a cycle": [0, 0, 0, 0, 0, 0, 0], "Mo from the precursor alone, with no sink for its carbon": [0, 0, 0, 0, 0, 0, 0], "Mo from the precursor alone, if its residues can form solids, and its carbon graphite, with no barrier": [0, 0, 0, 0, 0, 0, 0], "C left in broken ligands by its first dose": [0, 0, 0, 0.0097, 0.096, 0.54, 2.1], "at_400_°C_where_the_cycles_give_no_growth": {"left_on_each_nm2": {"C2*": 5.9, "O*": 3.8, "C*": 0.52, "MoCpN(CO)*": 0.36}, "most_limiting_step": "MoCpN(CO)* → MoCpN* + CO*, in the dose and purge of CH3CH2OH. Its barrier on the bare face is 0.97 eV. Made ten times faster both ways, it raises the growth a few cycles later from 1.6e-07 to 1.6e-06, the most of 3 tried that pile up no residue. Over the last 20 of 200 more cycles the mean growth is 1.7e-06 with that haste, and 1.6e-07 without."}}, "rev-vdW-DF2, if every adsorbate crowds every other": {"50 to 650 °C": "no growth of Mo, with solid C favoured"}}, "one_simulated_cycle": {"about": "Cycle 100 of rev-vdW-DF2's simulation at 400 °C, on each nm². Only the largest amounts are given.", "doses": [{"dose": "MoCp(CO)2(NO)", "gases_given_off_less_taken_up": {}, "left_after_its_purge": {"O*": 3.2, "MoCpN(CO)*": 2.3, "C2*": 0.86, "C*": 0.31}}, {"dose": "CH3CH2OH", "gases_given_off_less_taken_up": {}, "left_after_its_purge": {"O*": 3.2, "MoCpN(CO)*": 2.3, "C2*": 0.86, "C*": 0.31}}]}, "simulated_window_up_to_400_°C": {"rev-vdW-DF2": "none", "r²SCAN+rVV10": "none", "optB88-vdW": "none", "RPBE": "none", "agreement": "No functional has one.", "rev-vdW-DF2, if every adsorbate crowds every other": "none"}}